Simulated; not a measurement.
{"formula": "RbCuAl(PO4)2", "space_group": "P2_1/c", "property": "altermagnetism and spin splitting", "method": {"name": "r²SCAN+U (U = 3 eV on Cu)", "program": "dft", "known_error": "Its classing of a given order agreed with a second analysis for all 137 antiferromagnets in our tests, so it is as sure as the calculated order and structure."}, "notes": ["The remaining notes are on the crystal's structure and ground state.", "In our tests on ten oxides and oxychlorides of divalent Cu, the gap in r²SCAN with a U missed measured ones by 0.4 eV on average, and was from 1.0 too narrow to 0.4 too wide.", "r²SCAN+U can choose the wrong magnetic order, or give one to a crystal that really has none."], "values": {"is_altermagnet": false, "largest_spin_moment_within_a_sphere_μB": 0.74, "best_other_order_less_best_altermagnet_meV_per_magnetic_atom": -1.3}, "structure": {"cell": {"a": 5.067, "b": 14.1, "c": 9.364, "beta": 100.24}, "sites": [["Rb", "4e", 0.2125, 0.1734, 0.2864], ["Cu", "4e", 0.2389, 0.0417, 0.9512], ["Al", "4e", 0.247, 0.6298, 0.8897], ["P", "4e", 0.2747, 0.6718, 0.5496], ["P", "4e", 0.2783, 0.0122, 0.6643], ["O", "4e", 0.0085, 0.0503, 0.6965], ["O", "4e", 0.0959, 0.5857, 0.485], ["O", "4e", 0.1596, 0.7418, 0.9594], ["O", "4e", 0.2298, 0.5782, 0.075], ["O", "4e", 0.2522, 0.688, 0.7082], ["O", "4e", 0.4103, 0.0906, 0.5868], ["O", "4e", 0.4329, 0.1594, 0.9695], ["O", "4e", 0.4516, 0.5101, 0.3128]], "relaxed_in": "r²SCAN+U (U = 3 eV on Cu)", "starting_structure": "a calculated one from the Materials Project"}, "ground_state": {"method": "r²SCAN+U", "program": "dft", "energy_above_hull_meV_per_atom": 0, "magnetic_order": "antiferromagnetic"}, "notes_on_the_results": {"notes": ["In the calculated order, spins are opposed in all of the Cu–Cu pairs at 2.89 Å and in all at 2.98 Å. The real crystal's pattern can be another.", "It isn't an altermagnet, since an inversion takes one spin's atoms to the other's, which makes the two spins' bands the same at every k-point. Of the orders that were searched, the best altermagnet lies 1.3 meV per Cu higher. That compares the best order of each sort on the structure and k-points of the search's rougher runs, and so leaves out what each gains by relaxing."]}}